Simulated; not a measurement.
{"formula": "SrRhZn2", "space_group": "Cmcm", "property": "electric field gradients and quadrupole couplings", "method": {"name": "r²SCAN", "program": "dft", "known_error": "In our tests on 74 crystals, 83 quadrupole couplings of various elements lay typically 10% from the measured ones, and within 25% four times in five, though small ones can be far off."}, "notes": ["The gradients are for atoms at rest. Vzz is the tensor's principal value of largest size. A coupling is the size of eQVzz/h, for the isotope's tabulated quadrupole moment Q (Stone, IAEA, INDC(NDS)-0833, 2021)."], "caution": "Some of these results are doubtful; see the notes after them.", "values": {"sites": {"Sr": {"Vzz_1e21_V_per_m2": 7.21, "asymmetry": 0.9, "isotope": "87Sr", "quadrupole_coupling_size_MHz": 53.2, "highest_NQR_line_MHz": 8.26}, "Rh": {"Vzz_1e21_V_per_m2": 2.58, "asymmetry": 0.36}, "Zn": {"Vzz_1e21_V_per_m2": 5.69, "asymmetry": 0.23, "Vzz_axis": "at 71° to its shortest bond (to Rh)", "isotope": "67Zn", "quadrupole_coupling_size_MHz": 16.8, "highest_NQR_line_MHz": 4.98}}}, "structure": {"cell": {"a": 4.166, "b": 11.055, "c": 7.356}, "sites": [["Sr", "4c", 0, 0.0527, 0.25], ["Rh", "4c", 0, 0.7743, 0.25], ["Zn", "8f", 0, 0.3221, 0.0642]], "relaxed_in": "r²SCAN", "starting_structure": "a calculated one from the Open Quantum Materials Database"}, "ground_state": {"method": "r²SCAN", "program": "dft", "energy_above_hull_meV_per_atom": 8, "magnetic_order": "none"}, "notes_on_the_results": {"notes": ["At Sr and Rh, a coarser mesh of k-points may change the gradient by up to a quarter, or by 0.04 × 10²¹ V/m² where it is small.", "Where the asymmetry is near 1, Vzz's sign and axis say little.", "The remaining notes are on the crystal's structure and ground state.", "The crystal lies 8 meV per atom above another structure of this formula, one from Alexandria in space group Pnma."]}, "run_times": {"this_property": ["r²SCAN single point with electric field gradients, 2 runs (8 atoms): 14 s (1,080 k-points) and 19 s (2,400 k-points) on 16 vCPUs (AMD EPYC)."]}}